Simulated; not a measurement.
{"formula": "CaLa2Sb2", "space_group": "P4/mbm", "property": "orbital make-up of the electronic states", "method": {"name": "r²SCAN+rVV10, with Löwdin's projections of the states", "program": "our DFT code", "known_error": "In our tests on 61 crystals, our DFT code and VASP agreed within 0.05 eV on a centre and 1 point on a share nine times in ten, but another choice of orbitals often changes a share by 10 to 60% of itself, and typically moves a centre by 0.1 eV, or by 0.3 for an early metal's d and 0.7 for a metal's p."}, "notes": ["Our DFT code projects the states on free atoms' orbitals, made orthogonal by Löwdin's method, and our own script averages over energy, so counts and shares are approximate.", "A shell's centre is the mean energy of the middle 80% of its filled states, over all its element's atoms, and its marks are the means around their 10% and 90% points. Its count includes its share of the bonds, so a formally empty shell has one too.", "Energies are from the Fermi level, and states are counted down to −12 eV, or −17 for La 5d, Sb 5s and Sb 5p. A shell may have gaps between its marks, so its centre is a mean and needn't be a level. Weight in a distant band can pull a mark far out, and the centre too.", "Densities of states are of both spins, and are converged to about 5%, except beside narrow peaks and in dips. Those at the Fermi level are averaged over about 0.1 eV, so beside a steep edge they take in its tail.", "The rest of the states lies in shells that aren't named, such as most elements' outer s, or in no orbital, as between the atoms. Most metals' empty p shells aren't projected on, so their neighbours' counts and shares take in part of that weight.", "The empty d shell of Ca is projected on for the shares, and not for the counts.", "The d shells of Ca and La are wide enough to take in part of the neighbours' states, so their weight in the filled states and at the Fermi level can be too high.", "The f shell of La is empty in the free atom, so its count is mixed in from other states, and its weight in the filled states and at the Fermi level depends much on the projection.", "These states are calculated without spin–orbit coupling, which would split Sb 5p."], "values": {"filled_shells": {"La 5d": {"electrons_per_atom": 2.2, "centre_eV": -2.06, "lower_mark_eV": null, "upper_mark_eV": -0.3}, "La 4f": {"electrons_per_atom": 0.2, "centre_eV": -1.66, "lower_mark_eV": -4.1, "upper_mark_eV": -0.3}, "Sb 5s": {"electrons_per_atom": 1.5, "centre_eV": -9.23, "lower_mark_eV": -9.7, "upper_mark_eV": -8.6}, "Sb 5p": {"electrons_per_atom": 3.9, "centre_eV": -2.47, "lower_mark_eV": -3.6, "upper_mark_eV": -1.3}}, "states_at_the_fermi_level_per_eV_per_atom": 0.3, "mean_states_per_eV_per_atom_in_ranges_from_the_fermi_level": {"−1.5 to 0 eV": 0.55, "−0.3 to 0 eV": 0.53, "0 to 0.3 eV": 0.33, "0 to 1.5 eV": 1.02}, "shares_at_the_fermi_level_percent": {"La 5d": 57, "Ca 3d": 14, "Sb 5p": 6, "La 4f": 6, "the rest": 17}, "states_at_the_fermi_level_per_eV_per_atom_of_its_element": {"Ca 3d": 0.21, "La 5d": 0.43, "La 4f": 0.045, "Sb 5s": 0.003, "Sb 5p": 0.049}}, "structure": {"cell": {"a": 8.539, "c": 4.414}, "sites": [["Ca", "2a", 0, 0, 0], ["La", "4h", 0.1521, 0.6521, 0.5], ["Sb", "4g", 0.3471, 0.8471, 0]], "relaxed_in": "r²SCAN+rVV10", "starting_structure": "a calculated one from the Alexandria database"}, "ground_state": {"method": "r²SCAN+rVV10", "program": "our DFT code", "energy_above_hull_meV_per_atom": 0, "magnetic_order": "none"}, "notes_on_the_results": {"notes": ["Part of La 5d lies far down, among the s bands, which pull its lower mark down to −6.5 eV, so that isn't given as a value.", "Within 1.5 eV of the Fermi level the density of states, per eV and atom and averaged over about 0.1 eV, is highest (2.74) at the upper end of that range. Within 1.5 eV of the Fermi level it is lowest (0.077) at −0.95 eV."]}, "run_times": {"this_property": ["Our DFT code, r²SCAN+rVV10 single point with density of states, 2 runs (10 atoms, 128 k-points, 960-point k-mesh for the density of states): 25 to 37 s each on 16 vCPUs (AMD EPYC).", "Of these, the runs added for the analysis of the shells (methods run: r²SCAN+rVV10) used 9.9 vCPU-minutes.", "Of these, the runs added for the analysis of the Fermi level (methods run: r²SCAN+rVV10) used 6.7 vCPU-minutes.", "A calculation may also rest on runs that weren't added for it."]}}